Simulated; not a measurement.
{"formula": "Ba2MnScS5", "space_group": "Cmc2_1", "property": "surface energy and band edges", "of": {"face": "(0 0 1)", "terminations": ["Ba, with S at 0.48 Å beneath it as cut", "S, with Ba at 0.56 Å beneath it as cut"]}, "method": {"name": "r²SCAN+rVV10 on a slab, with HSE06 for the band edges that are marked so", "program": "dft", "known_error": "We haven't tested such a face's values against measurement."}, "notes": ["The slab was started in the crystal's magnetic order, and no other was tried at the face.", "The surface stress is rough: in our test on one face of a metal, it went from 0.8 to 1.9 N/m with the mesh and the thickness.", "The moments are sizes, for each element's outermost atoms, however deep those lie. Each is within a sphere whose radius is about 0.4 of its atom's shortest bond, so a change in that bond at the face changes the value by that alone.", "The cut breaks 16.8 Ba–S (3.17 to 3.29 Å) bonds per nm², for the two new faces together.", "The slab's two sides differ, so its energy and stress are their means, and any pair of numbers is in the order of the terminations.", "The slab's atoms weren't shaken in DFT, so any distortion that orders the orbitals at the face may have been missed. In our tests with a U on six faces whose ions have a choice of orbitals, shaking lowered two surface energies, by 12 and 23%.", "The slab is bare and stoichiometric. A learned potential (PET-OMat) chose its cut and starting positions, from which r²SCAN+rVV10 relaxed it, with its middle held. A reconstruction may have been missed.", "The remaining notes are on the crystal's structure and ground state.", "Without a U, the gap in r²SCAN+rVV10 of a compound with moments on an open d shell can be several times too narrow.", "r²SCAN+rVV10 can choose the wrong magnetic order, or give one to a crystal that really has none."], "caution": "Some of these results are doubtful; see the notes after them.", "structure": {"cell": {"a": 4.081, "b": 17.463, "c": 12.451}, "sites": [["Ba", "4a", 0, 0.1255, 0], ["Ba", "4a", 0, 0.1276, 0.3622], ["Mn", "4a", 0, 0.4394, 0.2486], ["Sc", "4a", 0, 0.2004, 0.6684], ["S", "4a", 0, 0.0382, 0.6701], ["S", "4a", 0, 0.3085, 0.0388], ["S", "4a", 0, 0.3123, 0.3121], ["S", "4a", 0, 0.3396, 0.6799], ["S", "4a", 0, 0.4964, 0.4075]], "relaxed_in": "r²SCAN+rVV10", "starting_structure": "a calculated one from the Alexandria database", "slab": {"atoms": 72, "thickness_A": 24.9, "surface_cell": {"a": 8.16, "b": 8.97, "gamma": 76.9}}}, "values": {"mean_surface_energy_J_per_m2": 0.8, "ionisation_energy_eV": null, "electron_affinity_eV": null, "mean_tensile_surface_stress_averaged_over_directions_N_per_m": 0.6, "outer_atoms_move_out_from_slab_middle_A": [{"Ba": -0.36}, {"S": 0.44}], "moment_within_spheres_of_topmost_atoms_μB": [{"Mn": 3.7}, {"Mn": 3.19}], "their_moment_within_spheres_in_the_crystal_μB": [{"Mn": 3.41}, {"Mn": 3.41}]}, "ground_state": {"method": "r²SCAN+rVV10", "program": "dft", "energy_above_hull_meV_per_atom": 63, "magnetic_order": "antiferromagnetic"}, "notes_on_the_results": {"notes": ["Once relaxed, the slab seems to have an electric field inside, which tilts its levels from one face to the other. So its levels are unreliable, and aren't given as values.", "The slab has no gap. That may be because its faces have states of their own or charge passes between them, but also because its d or f electrons have filled other orbitals than in the crystal, so all its values are doubtful.", "Another cut of this face, which the learned potential puts about as low or lower, wasn't calculated to the end or failed a check."]}, "run_times": {"this_property": ["The learned potential PET-OMat, first guess at the structure, which DFT may not use (36 atoms): 11 s on 4 vCPUs (AMD EPYC).", "The learned potential PET-OMat, screening and relaxations of candidate slabs, 4 runs: from 2.0 min (at most 96 atoms, 1 face) to 3.8 min (at most 200 atoms, 6 faces) on 16 vCPUs, summing to 12 min.", "r²SCAN+rVV10 relaxation in a fixed cell, 8 runs (spin-polarised, cell with vacuum): from 2.6 min (36 atoms, 9 k-points, 6 steps) to 11 min (72 atoms, 25 k-points, 6 steps) on 16 vCPUs, summing to 44 min.", "r²SCAN+rVV10 relaxation in a fixed cell (108 atoms, 15 k-points, spin-polarised, cell with vacuum, 8 steps): 16 min on 32 vCPUs (Intel Xeon).", "r²SCAN+rVV10 single point, 16 runs (spin-polarised): from 39 s (72 atoms, 6 k-points, cell with vacuum) to 11 min (36 atoms, 49 k-points, cell with vacuum) on 16 vCPUs, summing to 69 min.", "r²SCAN+rVV10 single point, 3 runs (108 atoms, spin-polarised, cell with vacuum): from 8.0 min (35 k-points) to 13 min (28 k-points) on 32 vCPUs (Intel Xeon), summing to 33 min.", "r²SCAN+rVV10 single point with band energies (108 atoms, 35 k-points, bands at 14 k-points, spin-polarised, cell with vacuum): 17 min on 32 vCPUs (Intel Xeon).", "r²SCAN+rVV10 single point with band energies, 2 runs (36 atoms, bands at 1 k-point, spin-polarised): 11 s (8 k-points) and 11 s (24 k-points) on 16 vCPUs.", "HSE06 single point with band energies, 2 runs (36 atoms, 8 k-points, bands at 3 k-points, spin-polarised): 2.0 to 2.3 min each on 32 vCPUs (Intel Xeon).", "PBEsol+U single point, 2 runs (36 atoms, 4 k-points, spin-polarised): 20 to 25 s each on 4 vCPUs (AMD EPYC).", "PBEsol+U search for the lowest filling of the orbitals (36 atoms, 4 k-points, spin-polarised, light settings): 25 s on 4 vCPUs (AMD EPYC).", "HSE06 single point (72 atoms, 6 k-points, spin-polarised, cell with vacuum): 28 min on 32 vCPUs (Intel Xeon).", "HSE06 single point (36 atoms, 9 k-points, spin-polarised, cell with vacuum): 5.4 min on 16 vCPUs (AMD EPYC).", "Together these used 87 vCPU-hours.", "These runs were for 4 cuts of its faces together."]}}